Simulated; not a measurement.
{"material": "Hf0.5Zr0.5O2 with Ge on 6.25% of the cation sites, as a (001) film at -1% biaxial strain", "series": ["Hf0.5Zr0.5O2 with 2 X on cation sites, in a cell of 32 formula units, as a (001) film at -1% strain: the element X changes", "Hf0.5Zr0.5O2 with 2 Ge on cation sites, in a cell of 32 formula units, as a (001) film: the strain changes", "Fluorite oxides with 2 Ge on cation sites, in a cell of 32 formula units, as a (001) film at -1% strain: the host changes"], "method": "Plane-wave PAW DFT in our DFT code, with static nuclei, in a neutral periodic cell of 32 formula units, Hf15Zr15Ge2O64. Structures were searched with the learned potential PET-MAD, which also proposed the steps, and relaxed on r²SCAN+rVV10's forces at the k-point (¼, ¼, ¼). Values in r²SCAN, PBEsol and LDA are each relaxed again in that functional, on its own lattice, and HSE06's are single points on the r²SCAN+rVV10 structures. Energies, gaps and charges are taken on four k-points that include Γ, after a search for lower electronic states, which also tries spin in the main method, and in the others if the gap is narrow. A gap is between the last filled and the first empty level there, a defect's included. The smooth cutoff is centred at 570 eV, or 510 eV in HSE06. The film is a bulk cell with no surfaces, whose plane is held at this strain from the same composition's stress-free polar phase (positive is tensile). It can stretch and shear out of that plane. The polar phase's long axis is a, its polar and spacer layers alternate along b, and its polar axis is c. Space groups are those of the pure oxides. Each phase was tested for a plateau by relaxing its atoms further, towards 0.001 eV/Å, and then its cell if they moved, and any fall of over 0.5 meV per formula unit was kept. The cations are in one fixed quasi-random arrangement. Coordinations are Hoppe's effective ones, with their weighted bond lengths. The search for the tetragonal phase leans against forms in which Hf and Zr lose their eighth bond, and of two searches for a sevenfold phase, one that keeps it whole is preferred to one that half collapses. Each rival phase is clamped to the same plane, in the lowest of the orientations that fit it best. The polar phase has the film's named orientation, and is listed again in its own lowest one, which is the fair match for its rivals. Lattices are in the first one's axes. The orientations that are tried follow the pure phase's shape and symmetry, so with dopants or vacancies an untried one can lie lower. The other methods keep the main one's orientations, which needn't be their lowest, as the functionals differ in how far they favour a denser one. A phase that wasn't found may last in an orientation that fits less well. Two cells' levels are lined up by the mean electrostatic potential at their O atoms. There is no vibrational, surface or interface energy.", "known_errors": ["The checks against measurements give mean differences, for r²SCAN+rVV10 unless another method is named. Our marks were set beforehand. A value's is in brackets, and changes between compositions or stresses have to be within 50% of their size, with 80% going the right way.", "The polar phase's lattice constants, against measured ones of HfO2 with Ce, Y or Zr and of ZrO2: 0.6% off on 16 values (mark 1%). This met our marks.", "The HSE06 gap, against a film of Hf0.5Zr0.5O2: 6% too high on 1 value (mark 10%). This met our marks.", "The tetragonal phase's energy over the monoclinic's at 0 K, against the heats of that change in hot HfO2 and ZrO2: 28% too high on 2 values (mark 30%); the change is 98% off. This missed our marks.", "Whether the dopants with which one lab found a high remanent polarisation (Y, La, Sr, Ba, Nd, Sm and Er) favour polar over monoclinic HfO2, at 6.25%, more than those with a low one (Al, Ga, In, Mg, Co and Ni): 42 of 42 pairs go the right way. This met our marks. The order within either group wasn't tested.", "Which way HfO2's phases move with more Y, Sr, Ba, Mg or Ce, against experiment: 5 of 6 go the right way. This met our marks. The wrong one is Mg's.", "Other dopants weren't checked, nor the effects of vacancies or strain.", "VASP's r²SCAN+rVV10 differs by 6% on 23 energies (of 36 meV per formula unit on average).", "In undoped crystals, on 33 energies (of 47 meV per formula unit on average), the differences from the RPA are 6% for r²SCAN+rVV10, 33% for r²SCAN, 13% for PBEsol, 35% for LDA and 50% for HSE06.", "A doped cell's stress-free phases are searched twice, the second time harder. So a lower form may remain.", "Another quasi-random arrangement of the dopants changed 84 energies between phases by 24% on average, and 28 meV per formula unit at most."], "energy_over_the_polar_phase_meV_per_formula_unit": {"monoclinic (P2₁/c)": {"r²SCAN+rVV10": -23.9, "r²SCAN": -33.9, "PBEsol": -41.1, "LDA": -33.2, "HSE06": -44.3, "methods_agree_on_the_sign": "yes"}, "antipolar orthorhombic (Pbca)": {"r²SCAN+rVV10": 1.3, "r²SCAN": 10.6, "PBEsol": 1.5, "LDA": -4.6, "HSE06": 12.0, "methods_agree_on_the_sign": "no"}, "tetragonal (P4₂/nmc)": {"r²SCAN+rVV10": 6.2, "r²SCAN": 7.2, "PBEsol": 8.6, "LDA": -2.0, "HSE06": 3.5, "methods_agree_on_the_sign": "too close to tell"}, "best-oriented polar": {"r²SCAN+rVV10": 0.0, "r²SCAN": 0.0, "PBEsol": 0.0, "LDA": 0.0, "HSE06": 0.0, "methods_agree_on_the_sign": "too close to tell"}}, "lowest_of_these": {"r²SCAN+rVV10": "monoclinic", "r²SCAN": "monoclinic", "PBEsol": "monoclinic", "LDA": "monoclinic", "HSE06": "monoclinic"}, "changes": {"from": "Hf0.5Zr0.5O2 with Ge on 6.25% of the cation sites, as a (001) film at 0% biaxial strain", "the monoclinic (P2₁/c) phase's energy over that of the polar phase in the film's named orientation, in meV per formula unit": {"r²SCAN+rVV10": -8.5, "r²SCAN": -10.2, "PBEsol": -6.7, "LDA": -5.3, "HSE06": -9.9, "methods_agree_on_the_sign": "yes"}, "the antipolar orthorhombic (Pbca) phase's energy over that of the polar phase in the film's named orientation, in meV per formula unit": {"r²SCAN+rVV10": -14.6, "r²SCAN": -16.4, "PBEsol": -12.8, "LDA": -11.4, "HSE06": -17.7, "methods_agree_on_the_sign": "yes"}, "the tetragonal (P4₂/nmc) phase's energy over that of the polar phase in the film's named orientation, in meV per formula unit": {"r²SCAN+rVV10": 1.4, "r²SCAN": 2.7, "PBEsol": 1.4, "LDA": -5.3, "HSE06": 2.2, "methods_agree_on_the_sign": "no", "note": "In the other case the tetragonal cell has lost many of its eighth bonds."}, "the best-oriented polar phase's energy over that of the polar phase in the film's named orientation, in meV per formula unit": {"r²SCAN+rVV10": 0.0, "r²SCAN": 0.0, "PBEsol": 0.0, "LDA": 0.0, "HSE06": 0.0, "methods_agree_on_the_sign": "too close to tell"}, "the polar phase's gap, in eV": {"r²SCAN+rVV10": -0.04, "r²SCAN": -0.05, "PBEsol": -0.03, "LDA": -0.03, "HSE06": -0.04, "methods_agree_on_the_sign": "too close to tell"}, "the polar phase's last filled and first empty levels, in eV": {"HSE06": [0.03, -0.01]}}, "phases": {"polar orthorhombic (Pca2₁)": {"search": "PET-MAD relaxed 17 starts, of which 17 kept this phase, and r²SCAN+rVV10 refined 1.", "r²SCAN+rVV10": {"a_b_c_A": [5.225, 4.968, 5.081], "angles_deg": [90.6, 90.0, 90.0], "volume_per_cation_site_A3": 32.97, "by_element": {"Ge": {"coordination": 5.7, "bond_A": 1.924, "bader_charge_e": 2.52}, "Hf": {"coordination": 6.6, "bond_A": 2.116, "bader_charge_e": 2.73}, "Zr": {"coordination": 6.6, "bond_A": 2.133, "bader_charge_e": 2.69}, "O": {"coordination": 3.3, "bond_A": 2.106, "bader_charge_e": -1.35}}, "mean_anion_shifts_from_fluorite_A": {"tetragonal_along_a": 0.372, "polar_along_c": 0.253, "antipolar_along_c": 0.278}, "mean_stress_in_the_plane_GPa": -4.3, "rms_shift_from_the_pure_phase_A": 0.12}, "r²SCAN": {"a_b_c_A": [5.249, 4.978, 5.094], "angles_deg": [90.6, 90.0, 90.0]}, "PBEsol": {"a_b_c_A": [5.214, 4.964, 5.077], "angles_deg": [90.7, 90.0, 90.0]}, "LDA": {"a_b_c_A": [5.162, 4.927, 5.037], "angles_deg": [90.7, 90.0, 90.0]}, "gap_eV": {"r²SCAN+rVV10": 4.36, "r²SCAN": 4.38, "PBEsol": 3.7, "LDA": 3.71, "HSE06": 5.51}}, "monoclinic (P2₁/c)": {"search": "PET-MAD relaxed 20 starts, of which 20 kept this phase, and r²SCAN+rVV10 refined 4.", "r²SCAN+rVV10": {"a_b_c_A": [5.225, 4.968, 5.294], "angles_deg": [97.9, 90.0, 90.0], "volume_per_cation_site_A3": 34.03, "by_element": {"Ge": {"coordination": 5.7, "bond_A": 1.927, "bader_charge_e": 2.52}, "Hf": {"coordination": 6.6, "bond_A": 2.12, "bader_charge_e": 2.72}, "Zr": {"coordination": 6.6, "bond_A": 2.128, "bader_charge_e": 2.68}, "O": {"coordination": 3.3, "bond_A": 2.108, "bader_charge_e": -1.34}}, "mean_stress_in_the_plane_GPa": -2.1}, "r²SCAN": {"a_b_c_A": [5.249, 4.978, 5.32], "angles_deg": [98.0, 90.0, 90.0]}, "PBEsol": {"a_b_c_A": [5.214, 4.964, 5.302], "angles_deg": [98.2, 90.0, 90.0]}, "LDA": {"a_b_c_A": [5.162, 4.927, 5.252], "angles_deg": [98.1, 90.0, 90.0]}, "gap_eV": {"r²SCAN+rVV10": 4.02, "r²SCAN": 4.03, "PBEsol": 3.41, "LDA": 3.42, "HSE06": 5.13}, "last_filled_and_first_empty_levels'_shifts_from_the_polar_phase_eV": {"HSE06": [0.09, -0.29]}}, "antipolar orthorhombic (Pbca)": {"search": "PET-MAD relaxed 18 starts, of which 18 kept this phase, and r²SCAN+rVV10 refined 2.", "r²SCAN+rVV10": {"a_b_c_A": [5.225, 4.968, 5.059], "angles_deg": [90.0, 89.4, 90.0], "volume_per_cation_site_A3": 32.83, "by_element": {"Ge": {"coordination": 5.8, "bond_A": 1.946, "bader_charge_e": 2.5}, "Hf": {"coordination": 6.8, "bond_A": 2.13, "bader_charge_e": 2.73}, "Zr": {"coordination": 6.8, "bond_A": 2.143, "bader_charge_e": 2.69}, "O": {"coordination": 3.4, "bond_A": 2.119, "bader_charge_e": -1.35}}, "mean_stress_in_the_plane_GPa": -0.9}, "r²SCAN": {"a_b_c_A": [5.249, 4.978, 5.07], "angles_deg": [90.0, 89.4, 90.0]}, "PBEsol": {"a_b_c_A": [5.214, 4.964, 5.055], "angles_deg": [90.0, 89.4, 90.0]}, "LDA": {"a_b_c_A": [5.162, 4.927, 5.017], "angles_deg": [90.0, 89.5, 90.0]}, "gap_eV": {"r²SCAN+rVV10": 3.99, "r²SCAN": 3.98, "PBEsol": 3.39, "LDA": 3.43, "HSE06": 5.14}, "last_filled_and_first_empty_levels'_shifts_from_the_polar_phase_eV": {"HSE06": [0.1, -0.28]}}, "tetragonal (P4₂/nmc)": {"search": "PET-MAD relaxed 18 starts, of which 18 kept this phase, and r²SCAN+rVV10 refined 3.", "r²SCAN+rVV10": {"a_b_c_A": [5.225, 4.968, 5.082], "angles_deg": [90.0, 88.4, 90.0], "volume_per_cation_site_A3": 32.96, "by_element": {"Ge": {"coordination": 4.0, "bond_A": 1.789, "bader_charge_e": 2.5}, "Hf": {"coordination": 6.3, "bond_A": 2.114, "bader_charge_e": 2.73}, "Zr": {"coordination": 6.6, "bond_A": 2.137, "bader_charge_e": 2.7}, "O": {"coordination": 3.0, "bond_A": 2.091, "bader_charge_e": -1.35}}, "mean_stress_in_the_plane_GPa": -3.8, "rms_shift_from_the_pure_phase_A": 0.18, "share_of_Hf_and_Zr_with_eight_bonds_of_those_that_vacancies_allow": 0.9}, "r²SCAN": {"a_b_c_A": [5.249, 4.978, 5.101], "angles_deg": [89.9, 87.6, 90.0]}, "PBEsol": {"a_b_c_A": [5.214, 4.964, 5.073], "angles_deg": [90.1, 88.7, 90.0]}, "LDA": {"a_b_c_A": [5.162, 4.927, 5.029], "angles_deg": [90.1, 89.5, 90.0]}, "gap_eV": {"r²SCAN+rVV10": 4.85, "r²SCAN": 4.85, "PBEsol": 4.28, "LDA": 4.24, "HSE06": 6.01}, "last_filled_and_first_empty_levels'_shifts_from_the_polar_phase_eV": {"HSE06": [-0.12, 0.38]}}, "best-oriented polar": {"search": "PET-MAD relaxed 19 starts, of which 19 kept this phase, and r²SCAN+rVV10 refined 2.", "r²SCAN+rVV10": {"a_b_c_A": [5.225, 4.968, 5.081], "angles_deg": [90.6, 90.0, 90.0], "volume_per_cation_site_A3": 32.97, "by_element": {"Ge": {"coordination": 5.7, "bond_A": 1.924, "bader_charge_e": 2.52}, "Hf": {"coordination": 6.6, "bond_A": 2.116, "bader_charge_e": 2.73}, "Zr": {"coordination": 6.6, "bond_A": 2.133, "bader_charge_e": 2.69}, "O": {"coordination": 3.3, "bond_A": 2.106, "bader_charge_e": -1.35}}, "mean_stress_in_the_plane_GPa": -4.3}, "r²SCAN": {"a_b_c_A": [5.249, 4.978, 5.094], "angles_deg": [90.6, 90.0, 90.0]}, "PBEsol": {"a_b_c_A": [5.214, 4.964, 5.077], "angles_deg": [90.7, 90.0, 90.0]}, "LDA": {"a_b_c_A": [5.162, 4.927, 5.037], "angles_deg": [90.7, 90.0, 90.0]}, "gap_eV": {"r²SCAN+rVV10": 4.36, "r²SCAN": 4.38, "PBEsol": 3.7, "LDA": 3.71, "HSE06": 5.51}, "last_filled_and_first_empty_levels'_shifts_from_the_polar_phase_eV": {"HSE06": [0.0, 0.0]}}, "non-polar orthorhombic (Pbcn)": {"not_found": "It wasn't found without stress, so it wasn't tried as a film."}}, "r²SCAN+rVV10_structure_of_the_polar_phase": {"cell_A": [[10.45, 0.0, 0.0], [0.0, 9.935, 0.0], [0.005, -0.115, 10.162]], "fractional_positions": {"Ge": "0.0328 0.9971 0.0119; 0.2185 0.4971 0.2674", "Hf": "0.0169 0.0100 0.4987; 0.9797 0.2375 0.7518; 0.0096 0.5051 0.5034; 0.9880 0.7413 0.2548; 0.2652 0.2396 0.5026; 0.2626 0.7358 0.4924; 0.4863 0.2508 0.2531; 0.4805 0.2447 0.7501; 0.5216 0.5128 0.9940; 0.5170 0.5066 0.4975; 0.4874 0.7394 0.2463; 0.7283 0.0117 0.7470; 0.7648 0.2416 0.9953; 0.7665 0.2390 0.4959; 0.7693 0.7514 0.0012", "Zr": "0.9869 0.2351 0.2440; 0.0198 0.5096 0.0020; 0.9845 0.7480 0.7520; 0.2390 0.0085 0.2502; 0.2310 0.0060 0.7553; 0.2636 0.2510 0.0067; 0.2311 0.5107 0.7445; 0.2702 0.7365 0.0026; 0.5108 0.0115 0.9994; 0.5136 0.0087 0.4970; 0.4813 0.7411 0.7437; 0.7347 0.0088 0.2430; 0.7387 0.5072 0.2476; 0.7363 0.5117 0.7487; 0.7636 0.7440 0.4998", "O": "0.1376 0.1379 0.1257; 0.1180 0.1449 0.3778; 0.1328 0.1468 0.6305; 0.0925 0.1276 0.8848; 0.0737 0.4072 0.1855; 0.1832 0.4092 0.4280; 0.0638 0.4088 0.6769; 0.1807 0.4064 0.9207; 0.1562 0.6272 0.1372; 0.1121 0.6345 0.3758; 0.1301 0.6475 0.6239; 0.1164 0.6485 0.8803; 0.0691 0.9036 0.1694; 0.1790 0.9036 0.4214; 0.0646 0.9121 0.6747; 0.1813 0.9117 0.9387; 0.3874 0.1196 0.1296; 0.3666 0.1050 0.3772; 0.3816 0.1049 0.6272; 0.3550 0.1152 0.8781; 0.3145 0.3619 0.1882; 0.4324 0.3376 0.4336; 0.3153 0.3418 0.6775; 0.4324 0.3448 0.9306; 0.4057 0.6240 0.1074; 0.3523 0.5976 0.3529; 0.3801 0.6044 0.6122; 0.3673 0.6039 0.8663; 0.3237 0.8468 0.1758; 0.4304 0.8335 0.4280; 0.3106 0.8386 0.6739; 0.4268 0.8486 0.9168; 0.6379 0.1470 0.1230; 0.6163 0.1462 0.3716; 0.6310 0.1485 0.6226; 0.6043 0.1446 0.8739; 0.5700 0.4115 0.1745; 0.6814 0.4069 0.4256; 0.5643 0.4131 0.6788; 0.6865 0.4107 0.9244; 0.6471 0.6447 0.1233; 0.6127 0.6418 0.3728; 0.6323 0.6439 0.6217; 0.6171 0.6515 0.8732; 0.5681 0.9086 0.1746; 0.6820 0.9110 0.4253; 0.5637 0.9099 0.6740; 0.6819 0.9144 0.9287; 0.8982 0.0964 0.1023; 0.8688 0.1027 0.3660; 0.8814 0.1039 0.6166; 0.8449 0.1262 0.8562; 0.8222 0.3354 0.1755; 0.9315 0.3385 0.4249; 0.8175 0.3440 0.6706; 0.9331 0.3470 0.9274; 0.8947 0.6084 0.1283; 0.8647 0.6054 0.3775; 0.8832 0.6084 0.6269; 0.8674 0.6171 0.8785; 0.8200 0.8382 0.1837; 0.9338 0.8404 0.4297; 0.8147 0.8418 0.6814; 0.9365 0.8639 0.9334"}}, "notes_on_the_results": {"doubts": ["Of the Hf and Zr that could have eight bonds in the tetragonal cell, fewer keep them in r²SCAN (50%) than in r²SCAN+rVV10 (90%). So that cell has distorted there, and part of the difference between the functionals is one of structure."]}, "run_times": ["one phase's search with PET-MAD, and its r²SCAN+rVV10 relaxations in our DFT code, 5 runs (96 atoms): 207 to 347 s each on 4 vCPUs (AMD EPYC).", "one phase's search with PET-MAD, and its r²SCAN+rVV10 relaxations in our DFT code, 5 runs (96 atoms): 261 to 378 s each on 8 vCPUs (AMD EPYC).", "tighter r²SCAN+rVV10 relaxations of the phases in our DFT code, 6 runs (96 atoms): 62 to 90 s each on 8 vCPUs (AMD EPYC, Intel Xeon).", "one phase's r²SCAN+rVV10 relaxations in our DFT code as a clamped film, with starts and steps from PET-MAD, 5 runs (96 atoms): 258 to 921 s each on 8 vCPUs (AMD EPYC, Intel Xeon).", "r²SCAN+rVV10 single points in our DFT code, with a search for lower electronic states and Bader charges (96 atoms): 3,003 s on 8 vCPUs (Intel Xeon).", "the phases, bands and saddle relaxed again in r²SCAN, in our DFT code, with steps from PET-MAD (96 atoms): 1,674 s on 8 vCPUs (AMD EPYC).", "tighter r²SCAN relaxations of the phases in our DFT code (96 atoms): 718 s on 8 vCPUs (Intel Xeon).", "r²SCAN single points in our DFT code, with a search for lower electronic states (96 atoms): 759 s on 8 vCPUs (Intel Xeon).", "the phases, bands and saddle relaxed again in PBEsol, in our DFT code, with steps from PET-MAD (96 atoms): 2,830 s on 8 vCPUs (Intel Xeon).", "tighter PBEsol relaxations of the phases in our DFT code (96 atoms): 231 s on 8 vCPUs (Intel Xeon).", "PBEsol single points in our DFT code, with a search for lower electronic states (96 atoms): 263 s on 8 vCPUs (Intel Xeon).", "the phases, bands and saddle relaxed again in LDA, in our DFT code, with steps from PET-MAD (96 atoms): 1,755 s on 8 vCPUs (Intel Xeon).", "tighter LDA relaxations of the phases in our DFT code (96 atoms): 172 s on 8 vCPUs (Intel Xeon).", "LDA single points in our DFT code, with a search for lower electronic states (96 atoms): 178 s on 8 vCPUs (Intel Xeon).", "HSE06 single points in our DFT code, with a search for lower electronic states (96 atoms): 2,510 s on 16 vCPUs (AMD EPYC)."]}